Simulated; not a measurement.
{"formula": "ZrPd8In2", "space_group": "C2/m", "property": "plasma frequency and Fermi velocity", "method": {"name": "r²SCAN", "program": "The DFT code and BoltzTraP2 26.3.1", "known_error": "In our tests on 28 metals, its plasma frequencies missed the measured ones by 13% in the median and were mostly too high, most of all in the magnets Fe and FeSn, at 1.7 and 2.6 times the measured."}, "notes": ["BoltzTraP2 interpolated the bands from 2577 irreducible k-points. The sums over the Fermi surface are at 300 K, without spin–orbit coupling. The plasma frequency is Drude's, unscreened. All electrons are taken to have one mean free path λ, which isn't calculated. Correlations that make electrons heavier are left out."], "structure": {"cell": {"a": 14.285, "b": 4.095, "c": 6.407, "beta": 107.53}, "sites": [["Zr", "2a", 0, 0, 0], ["Pd", "4i", 0.0941, 0, 0.4517], ["Pd", "4i", 0.1783, 0, 0.9155], ["Pd", "4i", 0.3617, 0, 0.817], ["Pd", "4i", 0.4606, 0, 0.2742], ["In", "4i", 0.2813, 0, 0.3463]], "relaxed_in": "r²SCAN", "starting_structure": "a calculated one from the Alexandria database"}, "values": {"plasma_frequency_eV": 3.54, "rms_fermi_velocity_1e5_m_per_s": 4.13, "resistivity_times_mean_free_path_1e-16_ohm_m2": 17.9, "lowest_plasma_frequency_eV": 3.22, "highest_plasma_frequency_eV": 3.76, "resistivity_times_mean_free_path_along_best_axis_1e-16_ohm_m2": 15.8, "resistivity_times_mean_free_path_along_worst_axis_1e-16_ohm_m2": 20.3}, "ground_state": {"method": "r²SCAN", "program": "dft", "energy_above_hull_meV_per_atom": 86, "magnetic_order": "none"}, "notes_on_the_results": {"notes": ["The plasma frequency is 3.76 eV along b, 3.60 at 27° from the normal to the ab plane and 3.22 at 6° from [10−1], with a root mean square of 3.54. On their own k-mesh, these sums have 0.45 states per eV and atom at the Fermi level.", "The resistivity times λ is 15.8 × 10⁻¹⁶ Ω m² along b, 18.3 at 23° from the normal to the ab plane and 20.3 at 2° from [10−1], with a harmonic mean of 17.9."]}, "run_times": {"this_property": ["r²SCAN single point with band energies, 9 runs (11 atoms, 240 k-points): from 20 s (bands at 121 k-points) to 86 s (bands at 914 k-points) on 16 vCPUs (Intel Xeon), summing to 6.6 min.", "BoltzTraP2, band interpolation and Boltzmann transport, 4 runs (11 atoms, 5 bands): from 3 s (121 irreducible k-points) to 22 s (2,577 irreducible k-points) on 4 vCPUs (AMD EPYC), summing to 33 s.", "Together these used 1.8 vCPU-hours."]}}